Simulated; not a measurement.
{"formula": "CoGe2", "space_group": "Cmce", "property": "orbital make-up of the electronic states", "method": {"name": "r²SCAN, with Löwdin's projections of the states", "program": "our DFT code", "known_error": "In our tests on 61 crystals, our DFT code and VASP agreed within 0.05 eV on a centre and 1 point on a share nine times in ten, but another choice of orbitals often changes a share by 10 to 60% of itself, and typically moves a centre by 0.1 eV, or by 0.3 for an early metal's d and 0.7 for a metal's p."}, "notes": ["Our DFT code projects the states on free atoms' orbitals, made orthogonal by Löwdin's method, and our own script averages over energy, so counts and shares are approximate.", "A shell's centre is the mean energy of the middle 80% of its filled states, over all its element's atoms, and its marks are the means around their 10% and 90% points. Its count includes its share of the bonds, so a formally empty shell has one too.", "Energies are from the Fermi level, and states are counted down to −12 eV, or −17 for Ge 4s and Ge 4p. A shell may have gaps between its marks, so its centre is a mean and needn't be a level. Weight in a distant band can pull a mark far out, and the centre too.", "Densities of states are of both spins, and are converged to about 5%, except beside narrow peaks and in dips. Those at the Fermi level are averaged over about 0.1 eV, so beside a steep edge they take in its tail.", "The rest of the states lies in shells that aren't named, such as most elements' outer s, or in no orbital, as between the atoms. Most metals' empty p shells aren't projected on, so their neighbours' counts and shares take in part of that weight.", "The remaining notes are on the crystal's structure and ground state.", "r²SCAN puts the magnetic metals Cr, Fe and Co too low in energy beside many of their compounds, so one that has been made can seem unstable, most of all where that element is among its competing phases."], "structure": {"cell": {"a": 10.792, "b": 5.607, "c": 5.601}, "sites": [["Co", "8d", 0.117, 0, 0], ["Ge", "8e", 0.25, 0.2482, 0.25], ["Ge", "8f", 0, 0.1587, 0.3416]], "relaxed_in": "r²SCAN", "starting_structure": "a calculated one from the Materials Project"}, "values": {"filled_shells": {"Co 3d": {"electrons_per_atom": 8.0, "centre_eV": -1.8, "lower_mark_eV": -4.0, "upper_mark_eV": -0.7}, "Ge 4s": {"electrons_per_atom": 1.4, "centre_eV": -8.81, "lower_mark_eV": -12.1, "upper_mark_eV": -3.6}, "Ge 4p": {"electrons_per_atom": 2.7, "centre_eV": -4.21, "lower_mark_eV": -9.8, "upper_mark_eV": -1.0}}, "states_at_the_fermi_level_per_eV_per_atom": 0.33, "mean_states_per_eV_per_atom_in_ranges_from_the_fermi_level": {"−1.5 to 0 eV": 1.08, "−0.3 to 0 eV": 0.38, "0 to 0.3 eV": 0.33, "0 to 1.5 eV": 0.31}, "shares_at_the_fermi_level_percent": {"Co 3d": 62, "Ge 4p": 25, "Ge 4s": 8, "the rest": 4}, "states_at_the_fermi_level_per_eV_per_atom_of_its_element": {"Co 3d": 0.62, "Ge 4s": 0.041, "Ge 4p": 0.13}}, "ground_state": {"method": "r²SCAN", "program": "our DFT code", "energy_above_hull_meV_per_atom": 60, "magnetic_order": "none"}, "notes_on_the_results": {"notes": ["Within 1.5 eV of the Fermi level the density of states, per eV and atom and averaged over about 0.1 eV, is highest (1.66) at −1.40 eV. It stays above half of that from −2.12 to −0.48 eV. Within 1.5 eV of the Fermi level it is lowest (0.19) at +0.45 eV."]}, "run_times": {"this_property": ["Our DFT code, r²SCAN single point with density of states (12 atoms, 7×7×7 k-mesh, 2,028-point k-mesh for the density of states): 45 s on 16 vCPUs (AMD EPYC)."]}}